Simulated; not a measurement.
{"step": "MoO2Cl2* → MoOCl2* + O*", "face": "Mo(111)", "about": "Part of a network of reactions for the thermal atomic layer deposition of Mo on itself. The slab was cut from the crystal at rev-vdW-DF2's lattice (a = 3.149 Å), and is 9.7 Å thick, with its lowest 50% of atoms held. In rev-vdW-DF2 its surface energy is 8% above that of the lowest face that was tried, (110). In rev-vdW-DF2's tests of this slab with Cl, CO and an adatom, a finer k-mesh than the energies' moved an energy of adsorption by up to 0.03 eV (1.5%), a wider cell (where the site was the same) by 0.010 eV (0.6%), and more held layers by 0.06 eV (3.7%), where the percentages are of those energies' mean size.", "method": "Plane-wave PAW DFT in our DFT code. rev-vdW-DF2 made the structures and vibrations, from starts that learned potentials proposed, and r²SCAN+rVV10, optB88-vdW and RPBE are single points on those structures. optB88-vdW is close kin to rev-vdW-DF2, so their agreement shows little, and RPBE has no dispersion, so it binds large fragments too weakly. A star marks what is adsorbed. Each fragment is alone in its cell on a clean face, where a film that grows is crowded and rough. Energies are electronic, with no zero-point energy unless they say so. The slab is Mo84, with its lowest 42 atoms held, in a cell of 1.20 nm² by 25 Å, with a dipole correction. Its k-mesh is 2×2 shifted for structures and 3×3 shifted for energies, which are extrapolated from a Gaussian smearing of 0.2 eV. Each energy had a search for lower electronic states. rev-vdW-DF2's also tested for a magnet, and the other methods have spin only where it found one. Wavenumbers are with the slab held still, so by the reduced mass the stretch of a bond to one of its atoms is too low, by up to about half where that atom is much the lighter. Reactants and products are each at their lowest found, and apart, from runs that aren't among those timed here. For a metal complex that any cycle doses, a whole silane, H2, O2, O3 and N2O, that is only among the forms in which it lands from the gas. Free molecules and solids were relaxed in rev-vdW-DF2 too, in cells and meshes of their own, and each method has one cutoff for them and the slab. Atoms count as bonded within 1.22 times the sum of their covalent radii plus 0.1 Å, and hollows of different stacking aren't told apart.", "search": "The learned potential PET-MAD began 18 scans and 40 guesses with the bonds half made, and refined the lowest, which it also tried at 24 other places. Another learned potential climbed from 32 copies of the lowest tops. DFT tried 2 of the lowest paths, and a lower one may exist. Moves between sites and conformers are taken to be faster than the step. One calculator jumped between all these structures, which is the likely cause of any warning on its trajectory's energy.", "known_errors": ["Against 15 barriers of small molecules on Ru, Rh, Ir and NiAl, derived from measurements (three are those of functionals that match molecular beams, one of them RPBE), the mean absolute error was 0.41 eV (46% of the mean size) in rev-vdW-DF2, 0.50 (55%) in r²SCAN+rVV10, 0.35 (39%) in optB88-vdW and 0.16 (18%) in RPBE. On average rev-vdW-DF2 put the 7 from the gas 0.56 eV (77%) too low, the 5 splittings on the surface 0.29 eV (31%) too low and the 3 recombinations 0.28 eV (22%) too high. In rev-vdW-DF2, 29 differences between them of over 0.2 eV (0.87 on average) were 58% off, and 86% had the right sign. So rev-vdW-DF2 missed our pass mark (0.2 eV and 25%, with differences under 50% off and 85% right in sign). RPBE met it. Trends between faces are barely tested. No measured case had a halogen, a precursor or a large ligand, or was on Mo or a silicide.", "In all 26 whole reactions that were checked against tabulated enthalpies (of metal halides, carbonyls and RuO₄), all four methods put the way from the gaseous precursor to the film too far uphill, by a mean 1.6 to 1.9 eV a molecule (47% to 57% of the mean size). Their spread doesn't show this error, and how it's shared among the steps is unknown.", "A random 162 steps were searched again on PET-MAD alone, about three times as hard and from another seed. In rev-vdW-DF2 its top was over 0.1 eV lower (about 14% of a typical barrier) in 24, and that much higher in 11. Only 10 of the lower ones were converged saddles that lead to the products, and those were at most 0.5 eV lower.", "As a test of the program alone, VASP made r²SCAN+rVV10 single points on the same structures for 1099 steps of smaller fragments without spin. Its barriers differed from our DFT code's by a mean 0.004 eV (0.6% of their mean size), and by at most 0.03."], "outcome": "The top is a saddle that was converged on DFT's forces, with a negative curvature along its mode. DFT relaxations from its two sides gave the structures before and after it. Those could stop at 0.05 eV/Å, so either may be a shelf and no true minimum.", "top_above_the_reactants_eV": {"rev-vdW-DF2": 0.56, "r²SCAN+rVV10": 0.64, "optB88-vdW": 0.5, "RPBE": 0.38, "range": "0.26 eV, 50% of their mean size (0.14 eV without RPBE)"}, "top_above_the_free_molecule_eV": {"rev-vdW-DF2": -5.6, "r²SCAN+rVV10": -6.19, "optB88-vdW": -5.55, "RPBE": -3.88, "range": "2.31 eV, 44% of their mean size (0.64 eV without RPBE)", "signs": "agree"}, "reaction_energy_eV": {"rev-vdW-DF2": -0.16, "r²SCAN+rVV10": -0.16, "optB88-vdW": -0.18, "RPBE": -0.22, "range": "0.06 eV, 33% of their mean size (0.02 eV without RPBE)", "signs": "agree"}, "rates": {"about": "By transition-state theory, at kT/h over the highest in free energy of the top and the two sides, with no tunnelling, diffusion or count of equivalent paths. Where two fragments meet, a constant is per site, and is to be multiplied by both coverages. The adsorbate's atoms vibrate harmonically on a rigid slab, with imaginary modes and those under 50 cm⁻¹ raised to that, which understates the entropy of what is loosely bound.", "°C": [200, 300, 400], "forward": {"rev-vdW-DF2_zero_point_change_to_the_top_eV": -0.03, "rev-vdW-DF2_prefactor_over_the_top_at_300_°C_per_s": "1.1e+13", "log10_rate_constant_per_s": {"rev-vdW-DF2": [7.3, 8.3, 9.1], "r²SCAN+rVV10": [6.5, 7.6, 8.5], "optB88-vdW": [7.9, 8.8, 9.5], "RPBE": [9.3, 10.0, 10.5], "range": [2.8, 2.4, 2.0], "range_without_RPBE": [1.4, 1.2, 1.0]}}, "backward": {"rev-vdW-DF2_zero_point_change_to_the_top_eV": -0.01, "rev-vdW-DF2_prefactor_over_the_top_at_300_°C_per_s": "4.3e+12", "log10_rate_constant_per_s": {"rev-vdW-DF2": [5.1, 6.4, 7.3], "r²SCAN+rVV10": [4.3, 5.7, 6.8], "optB88-vdW": [5.4, 6.7, 7.6], "RPBE": [6.4, 7.5, 8.3], "range": [2.1, 1.8, 1.5], "range_without_RPBE": [1.1, 1.0, 0.8]}}, "from_the_gas": {"about": "Of an ideal gas that is trapped at every collision, and then either leaves or takes this step, on 15 sites a nm².", "collisions_per_site_and_s_at_10_Pa": [5700.0, 5200.0, 4800.0], "log10_chance_per_collision": {"rev-vdW-DF2": [0.0, 0.0, 0.0], "r²SCAN+rVV10": [0.0, 0.0, 0.0], "optB88-vdW": [0.0, 0.0, 0.0], "RPBE": [0.0, 0.0, 0.0], "range": [0.0, 0.0, 0.0], "range_without_RPBE": [0.0, 0.0, 0.0]}}}, "in_rev-vdW-DF2": {"apart": {"MoO2Cl2*": "Mo to 7 Mo; Cl to 2 Mo (×2); O to 2 Mo; O to 1 Mo", "MoOCl2*": "Mo to 7 Mo; Cl to 1 Mo (×2); O to 2 Mo", "O*": "O to 4 Mo"}, "along_the_path": {"before": {"eV_against_the_top_on_the_structures_mesh": -0.48, "parting_Mo1–O4_Å": 2.02, "bonded": "Mo to 7 Mo; Cl to 1 Mo (×2); O to 2 Mo (×2)"}, "top": {"eV_against_the_top_on_the_structures_mesh": 0.0, "parting_Mo1–O4_Å": 2.74, "bonded": "Mo to 7 Mo; Cl to 1 Mo (×2); O to 2 Mo (×2)"}, "after": {"eV_against_the_top_on_the_structures_mesh": -0.75, "parting_Mo1–O4_Å": 3.75, "bonded": "Mo to 7 Mo; Cl to 1 Mo (×2); O to 4 Mo; O to 2 Mo"}}, "at_the_top": {"bonds_to_the_slab_Å": {"Mo1–Mo(s)": [2.55, 2.72, 2.72, 2.92, 3.01, 3.14, 3.17], "Cl2–Mo(s)": [2.42], "Cl3–Mo(s)": [2.4], "O4–Mo(s)": [1.98, 2.0], "O5–Mo(s)": [2.03, 2.06]}, "own_bonds_Å": {"Mo1–Cl2": 2.47, "Mo1–Cl3": 2.53, "Mo1–O5": 2.01}, "bader_charge_e": -2.32, "bader_charges_e": {"Mo1": 0.86, "Cl2": -0.56, "Cl3": -0.55, "O4": -1.02, "O5": -1.05}, "work_function_eV": {"clean": 4.27, "with_it": 4.72}, "d_band_centre_of_the_bonded_atoms_when_clean_eV": -0.17, "largest_move_of_a_slab_atom_Å": 0.21, "wavenumbers_cm-1": "155i 65 85 115 129 166 181 209 278 289 308 359 395 510 532", "structure_Å": "Mo1 0.00 0.00 1.06; Cl2 -1.47 -1.43 2.43; Cl3 -0.75 1.94 2.51; O4 1.61 -2.21 1.15; O5 1.79 0.90 1.20; Mo(s) -0.05 -0.12 -1.49; Mo(s) -2.57 0.39 -0.70; Mo(s) 0.76 -2.58 -0.62; Mo(s) 1.67 1.87 -0.61; Mo(s) -1.02 2.35 0.15; Mo(s) 2.48 -0.71 0.18; Mo(s) -1.83 -2.07 0.13"}}, "doubts": ["Some of these results are doubtful; see the notes after them."], "notes_on_the_results": {"doubts": ["On PET-MAD the molecule broke as it landed in 100 of 112 tries, so it probably also has a faster way to split than this one."]}, "run_times": ["a search for a fragment's poses with the learned potential PET-MAD (89 atoms): 990 s on 16 vCPUs (AMD EPYC).", "a search for a step's saddles with the learned potential PET-MAD (89 atoms): 874 s on 16 vCPUs (AMD EPYC).", "rev-vdW-DF2 search for a saddle and its ends in our DFT code, with the learned potential PET-MAD choosing the steps, 2 runs (89 atoms): 447 to 1,308 s each on 16 vCPUs (AMD EPYC, Intel Xeon).", "rev-vdW-DF2 relaxation of a slab in our DFT code (84 atoms): 71 s on 16 vCPUs (Intel Xeon).", "rev-vdW-DF2 single point on a slab in our DFT code, with a search for lower electronic states, 3 runs (84 to 89 atoms): 55 to 929 s each on 16 vCPUs (AMD EPYC, Intel Xeon).", "r²SCAN+rVV10 single point on a slab in our DFT code, with a search for lower electronic states, 2 runs (84 to 89 atoms): 183 to 613 s each on 16 vCPUs (AMD EPYC, Intel Xeon).", "optB88-vdW single point on a slab in our DFT code, with a search for lower electronic states, 2 runs (84 to 89 atoms): 81 to 161 s each on 16 vCPUs (Intel Xeon).", "RPBE single point on a slab in our DFT code, with a search for lower electronic states, 2 runs (84 to 89 atoms): 106 to 168 s each on 16 vCPUs (Intel Xeon).", "searches for saddles and their ends with a learned potential, and not DFT (89 atoms): 42 s on one shared H100.", "rev-vdW-DF2 force constants of an adsorbate by finite differences in our DFT code (89 atoms): 1,261 s on 16 vCPUs (Intel Xeon)."]}